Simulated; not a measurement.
{"material": "amorphous B₀.₉Al₀.₁O₁.₅ on Ge", "family": "amorphous insulators on silicon, germanium and other cubic channels", "design": {"channel": "Ge", "host": "B", "guest": "Al", "share": 0.1, "nitrogen": 0}, "what": "one periodic stack of amorphous B₀.₉Al₀.₁O₁.₅ and Ge(001), with two interfaces", "formula": "Al6B58Ge88O112", "method": "A stack is periodic, with two abrupt interfaces on Ge(001), and has no native oxide, interlayer, hydrogen or fixed charge. The insulator has just enough extra anions to take the electrons of the faces' cut bonds. The insulator was melted and quenched between the faces by the learned potential PET-MAD, with every mass set to 25 u, under restraints that keep the channel whole, its back bonds free of anions, the anions apart and the film unpolarised. Then r²SCAN relaxed it for up to about eight steps at one k-point, with the channel's inner planes held, and lined up the two sides by the potentials at their atoms. The insulator's edges are medians over 6 cells of the glass alone, which PET-MAD quenched and r²SCAN relaxed. They are from PBE0 with 1/ε∞ of exact exchange, in one snapshot of PET-MAD's zero-point and 300 K vibrations. The channel's edges are HSE06's at r²SCAN's lattice, with the valence edge raised as spin–orbit coupling raises r²SCAN's. The code is our DFT code, but for the channel's lattice and spin–orbit shift and the glass's ε∞, which are VASP's.", "check_against_measurements": {"summary": "This method failed its check, against internal photoemission from one group on 12 channels and photoemission from seven groups on silicon. Between channels, a change in the insulator's conduction edge over the channel's valence edge was 0.68 eV off (root mean square), where 0.5 was allowed and predicting no change gives 0.70. A change of insulator was 0.69 eV off for electrons, against 0.64, and 0.87 for holes, against 0.92. Without silica, both were about twice as far off as predicting no change. Against internal photoemission, the conduction edges of insulators other than silica lay 0.5 eV too low on silicon, on average, and 0.5 eV too high on germanium. Barriers for holes were 0.7 eV too high on average, and Al₂O₃'s and HfO₂'s on silicon 0.9 to 2.3 eV too high. Nine of the alloy channels weren't compared, SiGe among them. The channel's gap, which the barrier for electrons subtracts, is unchecked, as are the density, the permittivity and the bonds.", "properties": {}}, "caveats": ["The potential feels no long-range field, and it sets where the ions near the interface end up, and so the interface's dipole. Melting eight pairs again in r²SCAN moved their mean barriers by up to 0.7 eV, and the standard errors leave that out.", "A stack has a gap if r²SCAN gives it over 0.3 eV at its one k-point. The others are averaged in, and the mean is unsound if they are the majority.", "By our own rule, a cell is partly crystallised if its cations' strongest Bragg peak is over half a perfect crystal's. Glassy ones have 0.15 to 0.4 of it, and some lie between.", "The hybrid's gaps of these glasses can miss those of real films by about 2 eV either way. Silica's is 9.9 eV against a measured 8.9 (Afanas'ev and Stesmans, 2000)."], "this_stack": {"electron_barrier_ev": 5.33, "hole_barrier_ev": 4.084, "r2scan_gap_at_one_k_point_ev": 0.735}, "mean_of_all_stacks": {"electron_barrier_ev": 5.152, "hole_barrier_ev": 4.262, "percent_with_a_gap": 50.0}, "partly_crystallised": false, "strongest_bragg_peak_of_the_cations": 0.118, "mean_atom_of_the_channel_faces": {"bonds_to_insulator_anions": 2.0, "bonds_to_insulator_cations": 0.0, "bonds_along_the_face": 0.0, "share_with_under_four_bonds": 0.062}, "largest_force_left_ev_angstrom": 0.108, "quench_ps": 14.4, "structure_from_learned_potential": {"lattice_angstrom": [[11.361, 0.0, 0.0], [0.0, 11.361, 0.0], [0.0, 0.0, 34.935]], "sites_fractional": [["Ge", 0.9565, 0.0018, 0.412], ["Ge", 0.2666, 0.2405, 0.4041], ["Ge", 0.982, 0.4722, 0.4072], ["Ge", 0.2479, 0.7381, 0.405], ["Ge", 0.5236, 0.0106, 0.3973], ["Ge", 0.7642, 0.2675, 0.3988], ["Ge", 0.5084, 0.5285, 0.3969], ["Ge", 0.7358, 0.7083, 0.4018], ["Ge", 0.1358, 0.3773, 0.3681], ["Ge", 0.3835, 0.1251, 0.3606], ["Ge", 0.1127, 0.8806, 0.3731], ["Ge", 0.3731, 0.6381, 0.359], ["Ge", 0.6211, 0.3804, 0.3628], ["Ge", 0.8846, 0.1315, 0.3617], ["Ge", 0.6415, 0.8673, 0.3638], ["Ge", 0.8822, 0.6111, 0.3634], ["Ge", 0.0116, 0.2587, 0.3247], ["Ge", 0.2444, 0.9959, 0.3272], ["Ge", 0.0025, 0.7522, 0.3273], ["Ge", 0.2503, 0.5012, 0.3247], ["Ge", 0.5022, 0.253, 0.3229], ["Ge", 0.7554, 0.0025, 0.3245], ["Ge", 0.5061, 0.7581, 0.323], ["Ge", 0.7519, 0.4982, 0.3232], ["Ge", 0.125, 0.125, 0.2845], ["Ge", 0.375, 0.375, 0.2845], ["Ge", 0.125, 0.625, 0.2845], ["Ge", 0.375, 0.875, 0.2845], ["Ge", 0.625, 0.125, 0.2845], ["Ge", 0.875, 0.375, 0.2845], ["Ge", 0.625, 0.625, 0.2845], ["Ge", 0.875, 0.875, 0.2845], ["Ge", 0.0, 0.0, 0.2439], ["Ge", 0.25, 0.25, 0.2439], ["Ge", 0.0, 0.5, 0.2439], ["Ge", 0.25, 0.75, 0.2439], ["Ge", 0.5, 0.0, 0.2439], ["Ge", 0.75, 0.25, 0.2439], ["Ge", 0.5, 0.5, 0.2439], ["Ge", 0.75, 0.75, 0.2439], ["Ge", 0.125, 0.375, 0.2032], ["Ge", 0.375, 0.125, 0.2032], ["Ge", 0.125, 0.875, 0.2032], ["Ge", 0.375, 0.625, 0.2032], ["Ge", 0.625, 0.375, 0.2032], ["Ge", 0.875, 0.125, 0.2032], ["Ge", 0.625, 0.875, 0.2032], ["Ge", 0.875, 0.625, 0.2032], ["Ge", 0.0, 0.25, 0.1626], ["Ge", 0.25, 0.0, 0.1626], ["Ge", 0.0, 0.75, 0.1626], ["Ge", 0.25, 0.5, 0.1626], ["Ge", 0.5, 0.25, 0.1626], ["Ge", 0.75, 0.0, 0.1626], ["Ge", 0.5, 0.75, 0.1626], ["Ge", 0.75, 0.5, 0.1626], ["Ge", 0.125, 0.125, 0.1219], ["Ge", 0.375, 0.375, 0.1219], ["Ge", 0.125, 0.625, 0.1219], ["Ge", 0.375, 0.875, 0.1219], ["Ge", 0.625, 0.125, 0.1219], ["Ge", 0.875, 0.375, 0.1219], ["Ge", 0.625, 0.625, 0.1219], ["Ge", 0.875, 0.875, 0.1219], ["Ge", 0.0003, 0.001, 0.0794], ["Ge", 0.2561, 0.2451, 0.0784], ["Ge", 0.0035, 0.4938, 0.082], ["Ge", 0.2546, 0.7534, 0.0812], ["Ge", 0.5052, 0.9929, 0.0804], ["Ge", 0.749, 0.2525, 0.079], ["Ge", 0.4986, 0.4999, 0.0785], ["Ge", 0.7487, 0.7525, 0.0802], ["Ge", 0.1318, 0.3793, 0.0399], ["Ge", 0.3808, 0.1103, 0.0377], ["Ge", 0.1348, 0.8791, 0.0399], ["Ge", 0.3792, 0.636, 0.0384], ["Ge", 0.6211, 0.3717, 0.0348], ["Ge", 0.8709, 0.1226, 0.0386], ["Ge", 0.6164, 0.8617, 0.0368], ["Ge", 0.8791, 0.6203, 0.0436], ["Ge", 0.9988, 0.2565, 0.0014], ["Ge", 0.2657, 0.9802, 0.9919], ["Ge", 0.0223, 0.7306, 0.0067], ["Ge", 0.2247, 0.5351, 0.9999], ["Ge", 0.5211, 0.2132, 0.9957], ["Ge", 0.7293, 0.0085, 0.998], ["Ge", 0.5182, 0.7072, 0.9851], ["Ge", 0.7424, 0.5228, 0.9978], ["O", 0.0533, 0.5495, 0.5935], ["O", 0.7115, 0.4932, 0.7303], ["O", 0.9662, 0.0592, 0.5563], ["O", 0.2568, 0.5106, 0.5822], ["O", 0.3541, 0.6121, 0.532], ["B", 0.2551, 0.6105, 0.73], ["O", 0.9333, 0.8302, 0.9811], ["O", 0.1929, 0.7029, 0.5984], ["O", 0.4645, 0.5034, 0.5794], ["B", 0.092, 0.326, 0.8227], ["O", 0.47, 0.8623, 0.486], ["B", 0.5844, 0.3064, 0.5021], ["O", 0.0717, 0.1747, 0.9664], ["O", 0.5317, 0.8265, 0.952], ["B", 0.6912, 0.3823, 0.7401], ["O", 0.253, 0.3136, 0.7456], ["O", 0.0111, 0.4368, 0.9207], ["O", 0.1595, 0.1351, 0.4195], ["B", 0.0801, 0.0329, 0.5496], ["Al", 0.0045, 0.0072, 0.8422], ["Al", 0.8125, 0.1794, 0.7038], ["B", 0.8959, 0.2273, 0.8137], ["O", 0.4495, 0.2397, 0.9518], ["O", 0.9717, 0.3052, 0.8286], ["B", 0.5207, 0.3466, 0.8566], ["B", 0.4725, 0.0417, 0.5751], ["O", 0.3358, 0.7566, 0.4469], ["B", 0.9861, 0.471, 0.6134], ["O", 0.2077, 0.719, 0.7216], ["O", 0.8074, 0.9689, 0.4243], ["Al", 0.4639, 0.7182, 0.6729], ["O", 0.415, 0.9323, 0.4241], ["B", 0.1523, 0.8087, 0.8161], ["O", 0.6219, 0.5125, 0.5351], ["B", 0.7683, 0.4914, 0.6189], ["B", 0.8617, 0.0563, 0.7744], ["O", 0.7914, 0.971, 0.7876], ["O", 0.5123, 0.0201, 0.795], ["O", 0.7025, 0.2871, 0.5049], ["O", 0.4809, 0.2792, 0.8865], ["O", 0.3262, 0.0282, 0.7654], ["O", 0.3536, 0.8344, 0.5997], ["Al", 0.4122, 0.3321, 0.757], ["B", 0.7531, 0.2199, 0.5339], ["B", 0.2929, 0.7429, 0.6176], ["B", 0.66, 0.7262, 0.8832], ["O", 0.0895, 0.908, 0.8178], ["O", 0.3122, 0.9402, 0.5239], ["O", 0.1921, 0.5242, 0.7468], ["O", 0.9297, 0.1934, 0.6065], ["O", 0.4763, 0.4372, 0.9291], ["B", 0.2568, 0.6486, 0.512], ["O", 0.0351, 0.4958, 0.4545], ["B", 0.2128, 0.87, 0.5285], ["O", 0.4533, 0.8717, 0.8378], ["O", 0.8687, 0.2394, 0.5431], ["B", 0.5839, 0.4972, 0.5729], ["O", 0.6298, 0.3639, 0.7757], ["B", 0.4121, 0.2264, 0.5429], ["O", 0.7432, 0.6707, 0.5537], ["B", 0.4288, 0.0831, 0.7763], ["O", 0.5325, 0.7929, 0.6338], ["O", 0.7233, 0.822, 0.8726], ["B", 0.3585, 0.4795, 0.8263], ["B", 0.4372, 0.356, 0.4491], ["B", 0.6793, 0.3123, 0.8067], ["O", 0.3956, 0.8587, 0.9014], ["O", 0.1456, 0.7226, 0.8445], ["O", 0.1484, 0.6293, 0.422], ["O", 0.711, 0.625, 0.898], ["O", 0.2906, 0.5698, 0.8385], ["O", 0.1174, 0.3938, 0.7921], ["O", 0.6352, 0.1196, 0.9787], ["O", 0.0098, 0.0564, 0.4566], ["O", 0.9347, 0.1101, 0.8048], ["O", 0.3095, 0.2472, 0.524], ["O", 0.1173, 0.535, 0.8729], ["O", 0.7398, 0.8784, 0.5555], ["B", 0.3609, 0.5428, 0.5648], ["B", 0.7804, 0.7789, 0.5408], ["O", 0.2187, 0.7823, 0.7844], ["O", 0.3619, 0.2632, 0.4439], ["B", 0.4079, 0.8499, 0.4524], ["O", 0.1289, 0.3073, 0.693], ["O", 0.5076, 0.8115, 0.71], ["O", 0.533, 0.5725, 0.681], ["O", 0.6608, 0.4691, 0.6006], ["O", 0.8759, 0.0979, 0.7393], ["B", 0.467, 0.8183, 0.8722], ["O", 0.5107, 0.9832, 0.5385], ["O", 0.455, 0.1949, 0.7677], ["B", 0.2347, 0.0272, 0.7407], ["O", 0.1889, 0.2252, 0.9119], ["O", 0.6585, 0.64, 0.9803], ["B", 0.1096, 0.124, 0.4556], ["B", 0.9208, 0.4323, 0.9458], ["O", 0.4659, 0.4069, 0.7179], ["B", 0.4195, 0.8515, 0.9395], ["O", 0.498, 0.9814, 0.6061], ["B", 0.6257, 0.815, 0.7151], ["O", 0.1564, 0.1791, 0.486], ["B", 0.1304, 0.5701, 0.4565], ["O", 0.2375, 0.062, 0.9498], ["O", 0.7847, 0.2522, 0.803], ["Al", 0.6919, 0.5855, 0.6919], ["B", 0.1883, 0.2444, 0.7202], ["O", 0.3699, 0.5974, 0.7176], ["O", 0.084, 0.1049, 0.8688], ["O", 0.9056, 0.3588, 0.9754], ["O", 0.6955, 0.1295, 0.5505], ["B", 0.2132, 0.4232, 0.7688], ["O", 0.2936, 0.464, 0.9605], ["O", 0.5421, 0.7247, 0.8776], ["O", 0.7002, 0.996, 0.4828], ["B", 0.016, 0.5232, 0.8924], ["B", 0.2036, 0.8109, 0.7466], ["O", 0.6332, 0.0856, 0.4252], ["O", 0.6258, 0.3124, 0.8415], ["O", 0.7424, 0.6048, 0.4888], ["O", 0.1833, 0.922, 0.732], ["B", 0.1465, 0.2014, 0.8761], ["O", 0.3354, 0.4299, 0.7903], ["O", 0.2085, 0.7579, 0.5152], ["O", 0.4123, 0.4586, 0.4296], ["O", 0.7011, 0.7322, 0.7021], ["O", 0.5114, 0.2834, 0.5321], ["B", 0.8822, 0.1854, 0.6418], ["B", 0.8691, 0.8662, 0.9506], ["B", 0.8316, 0.8639, 0.8836], ["O", 0.8444, 0.7809, 0.5065], ["O", 0.8255, 0.7328, 0.4419], ["B", 0.1839, 0.612, 0.8512], ["O", 0.1735, 0.2834, 0.8474], ["O", 0.7923, 0.1259, 0.6564], ["O", 0.3334, 0.8616, 0.9675], ["O", 0.3278, 0.6938, 0.65], ["O", 0.1643, 0.121, 0.5513], ["O", 0.8833, 0.8134, 0.9161], ["O", 0.1101, 0.6271, 0.9797], ["B", 0.8161, 0.5824, 0.9072], ["B", 0.4657, 0.318, 0.9229], ["B", 0.4561, 0.5181, 0.7065], ["O", 0.5422, 0.3448, 0.4673], ["B", 0.2093, 0.1809, 0.5214], ["O", 0.9391, 0.2504, 0.672], ["B", 0.4651, 0.8648, 0.6143], ["O", 0.2024, 0.5715, 0.4872], ["B", 0.5288, 0.9101, 0.8101], ["B", 0.7058, 0.5926, 0.5265], ["O", 0.4587, 0.4415, 0.8432], ["B", 0.9187, 0.1637, 0.5692], ["B", 0.3995, 0.5096, 0.9478], ["O", 0.4271, 0.6244, 0.9523], ["B", 0.717, 0.0164, 0.4463], ["O", 0.7726, 0.5445, 0.6525], ["O", 0.0432, 0.4097, 0.6422], ["B", 0.0376, 0.3249, 0.669], ["O", 0.723, 0.2873, 0.7193], ["O", 0.8697, 0.3665, 0.4169], ["O", 0.7901, 0.9568, 0.9543], ["O", 0.6243, 0.8501, 0.7971], ["B", 0.1679, 0.5864, 0.5934], ["O", 0.4187, 0.1455, 0.5719], ["O", 0.8721, 0.4537, 0.6018], ["O", 0.9137, 0.5839, 0.8843], ["O", 0.1915, 0.1254, 0.7207], ["Al", 0.677, 0.9924, 0.5317], ["B", 0.1664, 0.1559, 0.943], ["O", 0.8851, 0.9475, 0.8641], ["B", 0.4278, 0.9229, 0.5165], ["O", 0.8262, 0.5133, 0.9419], ["B", 0.6975, 0.9107, 0.7719], ["B", 0.8056, 0.7039, 0.4796], ["O", 0.1098, 0.9208, 0.5395], ["O", 0.6116, 0.6262, 0.4176], ["O", 0.6787, 0.9108, 0.7341]]}, "structure_after_r2scan": {"lattice_angstrom": [[11.361, 0.0, 0.0], [0.0, 11.361, 0.0], [0.0, 0.0, 34.935]], "sites_fractional": [["Ge", 0.9541, 0.0008, 0.4144], ["Ge", 0.2677, 0.238, 0.4049], ["Ge", 0.9781, 0.4679, 0.408], ["Ge", 0.241, 0.736, 0.4069], ["Ge", 0.5241, 0.0076, 0.4], ["Ge", 0.7652, 0.2721, 0.3953], ["Ge", 0.5016, 0.5288, 0.3998], ["Ge", 0.7311, 0.7049, 0.4064], ["Ge", 0.1347, 0.3748, 0.3696], ["Ge", 0.3849, 0.1216, 0.362], ["Ge", 0.1086, 0.8784, 0.3748], ["Ge", 0.368, 0.637, 0.3606], ["Ge", 0.6128, 0.3827, 0.3638], ["Ge", 0.8819, 0.1256, 0.3627], ["Ge", 0.6397, 0.8636, 0.3667], ["Ge", 0.877, 0.6116, 0.3663], ["Ge", 0.0096, 0.2564, 0.3253], ["Ge", 0.243, 0.9942, 0.3277], ["Ge", 0.9998, 0.7496, 0.3277], ["Ge", 0.2478, 0.4992, 0.3248], ["Ge", 0.5001, 0.2509, 0.3229], ["Ge", 0.7513, 0.998, 0.325], ["Ge", 0.5044, 0.756, 0.324], ["Ge", 0.751, 0.4979, 0.324], ["Ge", 0.125, 0.125, 0.2845], ["Ge", 0.375, 0.375, 0.2845], ["Ge", 0.125, 0.625, 0.2845], ["Ge", 0.375, 0.875, 0.2845], ["Ge", 0.625, 0.125, 0.2845], ["Ge", 0.875, 0.375, 0.2845], ["Ge", 0.625, 0.625, 0.2845], ["Ge", 0.875, 0.875, 0.2845], ["Ge", 0.0, 0.0, 0.2439], ["Ge", 0.25, 0.25, 0.2439], ["Ge", 0.0, 0.5, 0.2439], ["Ge", 0.25, 0.75, 0.2439], ["Ge", 0.5, 0.0, 0.2439], ["Ge", 0.75, 0.25, 0.2439], ["Ge", 0.5, 0.5, 0.2439], ["Ge", 0.75, 0.75, 0.2439], ["Ge", 0.125, 0.375, 0.2032], ["Ge", 0.375, 0.125, 0.2032], ["Ge", 0.125, 0.875, 0.2032], ["Ge", 0.375, 0.625, 0.2032], ["Ge", 0.625, 0.375, 0.2032], ["Ge", 0.875, 0.125, 0.2032], ["Ge", 0.625, 0.875, 0.2032], ["Ge", 0.875, 0.625, 0.2032], ["Ge", 0.0, 0.25, 0.1626], ["Ge", 0.25, 0.0, 0.1626], ["Ge", 0.0, 0.75, 0.1626], ["Ge", 0.25, 0.5, 0.1626], ["Ge", 0.5, 0.25, 0.1626], ["Ge", 0.75, 0.0, 0.1626], ["Ge", 0.5, 0.75, 0.1626], ["Ge", 0.75, 0.5, 0.1626], ["Ge", 0.125, 0.125, 0.1219], ["Ge", 0.375, 0.375, 0.1219], ["Ge", 0.125, 0.625, 0.1219], ["Ge", 0.375, 0.875, 0.1219], ["Ge", 0.625, 0.125, 0.1219], ["Ge", 0.875, 0.375, 0.1219], ["Ge", 0.625, 0.625, 0.1219], ["Ge", 0.875, 0.875, 0.1219], ["Ge", 0.9969, 0.0035, 0.0816], ["Ge", 0.2526, 0.2478, 0.0799], ["Ge", 0.0009, 0.4947, 0.0816], ["Ge", 0.249, 0.7562, 0.0829], ["Ge", 0.5043, 0.9941, 0.0824], ["Ge", 0.7475, 0.2554, 0.0799], ["Ge", 0.4943, 0.5028, 0.08], ["Ge", 0.7474, 0.7538, 0.0813], ["Ge", 0.1267, 0.3743, 0.0393], ["Ge", 0.3805, 0.1145, 0.0418], ["Ge", 0.126, 0.8809, 0.0426], ["Ge", 0.3701, 0.6367, 0.0413], ["Ge", 0.6159, 0.3767, 0.0368], ["Ge", 0.8707, 0.1248, 0.0405], ["Ge", 0.6129, 0.8639, 0.0394], ["Ge", 0.8751, 0.6242, 0.0435], ["Ge", 0.9858, 0.2606, 0.001], ["Ge", 0.2527, 0.9966, 0.9998], ["Ge", 0.018, 0.7348, 0.0066], ["Ge", 0.2207, 0.5329, 0.003], ["Ge", 0.5199, 0.2147, 0.0004], ["Ge", 0.7282, 0.0096, 0.004], ["Ge", 0.5032, 0.7224, 0.9918], ["Ge", 0.725, 0.5351, 0.0022], ["O", 0.0043, 0.4995, 0.5906], ["O", 0.6367, 0.4786, 0.7335], ["O", 0.9679, 0.0553, 0.5674], ["O", 0.2091, 0.4754, 0.5794], ["O", 0.3226, 0.6023, 0.5396], ["B", 0.1932, 0.6025, 0.7314], ["O", 0.9488, 0.8235, 0.9725], ["O", 0.1315, 0.6629, 0.596], ["O", 0.4154, 0.4596, 0.58], ["B", 0.0294, 0.3174, 0.8256], ["O", 0.465, 0.8595, 0.4876], ["B", 0.5846, 0.2964, 0.5036], ["O", 0.0176, 0.21, 0.9546], ["O", 0.4912, 0.84, 0.9579], ["B", 0.6064, 0.3684, 0.7404], ["O", 0.1935, 0.3077, 0.7497], ["O", 0.9763, 0.4438, 0.9261], ["O", 0.159, 0.1347, 0.4205], ["B", 0.0747, 0.0365, 0.5518], ["Al", 0.9191, 0.0061, 0.8448], ["Al", 0.7341, 0.1734, 0.7048], ["B", 0.8222, 0.2332, 0.8152], ["O", 0.4459, 0.231, 0.9565], ["O", 0.9076, 0.3013, 0.8297], ["B", 0.4514, 0.3586, 0.8616], ["B", 0.4373, 0.0315, 0.5752], ["O", 0.3274, 0.7571, 0.449], ["B", 0.9303, 0.4439, 0.615], ["O", 0.1481, 0.7124, 0.7232], ["O", 0.8083, 0.9608, 0.4288], ["Al", 0.3936, 0.699, 0.673], ["O", 0.4116, 0.9316, 0.4261], ["B", 0.0679, 0.8082, 0.8174], ["O", 0.5801, 0.4982, 0.5398], ["B", 0.7131, 0.4716, 0.6232], ["B", 0.7779, 0.0556, 0.7773], ["O", 0.7117, 0.9657, 0.7899], ["O", 0.4355, 0.9969, 0.7989], ["O", 0.7031, 0.2834, 0.5086], ["O", 0.4222, 0.2938, 0.8933], ["O", 0.2538, 0.0124, 0.7677], ["O", 0.2783, 0.8117, 0.5992], ["Al", 0.3608, 0.321, 0.7624], ["B", 0.7529, 0.2144, 0.537], ["B", 0.2245, 0.7135, 0.616], ["B", 0.6039, 0.7033, 0.8874], ["O", 0.0026, 0.906, 0.8202], ["O", 0.3056, 0.9378, 0.5253], ["O", 0.1344, 0.5204, 0.7515], ["O", 0.8814, 0.1767, 0.6132], ["O", 0.4821, 0.4322, 0.9399], ["B", 0.2364, 0.6457, 0.5161], ["O", 0.0251, 0.4931, 0.4556], ["B", 0.2039, 0.8705, 0.5301], ["O", 0.391, 0.8372, 0.8396], ["O", 0.8682, 0.2303, 0.5474], ["B", 0.5355, 0.4715, 0.5758], ["O", 0.5393, 0.3494, 0.7766], ["B", 0.4037, 0.2232, 0.5433], ["O", 0.6875, 0.6647, 0.5592], ["B", 0.3542, 0.0663, 0.7811], ["O", 0.4582, 0.7762, 0.6339], ["O", 0.6598, 0.8044, 0.878], ["B", 0.295, 0.4868, 0.8279], ["B", 0.4397, 0.35, 0.4506], ["B", 0.6017, 0.3164, 0.8086], ["O", 0.3562, 0.8417, 0.9047], ["O", 0.0726, 0.7253, 0.8471], ["O", 0.1417, 0.6275, 0.4242], ["O", 0.6601, 0.6081, 0.9042], ["O", 0.2259, 0.582, 0.835], ["O", 0.0621, 0.3884, 0.7967], ["O", 0.638, 0.1246, 0.9857], ["O", 0.0064, 0.0636, 0.4582], ["O", 0.8446, 0.1107, 0.809], ["O", 0.3029, 0.2549, 0.5248], ["O", 0.0669, 0.5345, 0.8741], ["O", 0.7124, 0.8718, 0.562], ["B", 0.3168, 0.512, 0.5659], ["B", 0.7404, 0.7679, 0.5471], ["O", 0.1289, 0.778, 0.7853], ["O", 0.3653, 0.2573, 0.4444], ["B", 0.4023, 0.8483, 0.4538], ["O", 0.0465, 0.3053, 0.7037], ["O", 0.4415, 0.7924, 0.71], ["O", 0.469, 0.5552, 0.6817], ["O", 0.6048, 0.4495, 0.6061], ["O", 0.7937, 0.0998, 0.7429], ["B", 0.4146, 0.7911, 0.8745], ["O", 0.4992, 0.9816, 0.5409], ["O", 0.3783, 0.1808, 0.7776], ["B", 0.1632, 0.0192, 0.7425], ["O", 0.1609, 0.1667, 0.9082], ["O", 0.6481, 0.6603, 0.9878], ["B", 0.1054, 0.1321, 0.4559], ["B", 0.8904, 0.4386, 0.9524], ["O", 0.398, 0.3936, 0.7203], ["B", 0.3809, 0.8562, 0.9423], ["O", 0.4212, 0.9604, 0.6042], ["B", 0.5592, 0.7977, 0.7153], ["O", 0.1489, 0.1965, 0.4851], ["B", 0.1193, 0.5683, 0.4582], ["O", 0.1896, 0.1148, 0.9745], ["O", 0.7144, 0.2741, 0.805], ["Al", 0.6269, 0.5685, 0.6934], ["B", 0.1203, 0.2413, 0.7263], ["O", 0.3049, 0.5859, 0.7165], ["O", 0.0, 0.1015, 0.8715], ["O", 0.8848, 0.3764, 0.9851], ["O", 0.6948, 0.1242, 0.5538], ["B", 0.1569, 0.4162, 0.7722], ["O", 0.2906, 0.4646, 0.9634], ["O", 0.487, 0.6954, 0.8807], ["O", 0.6983, 0.9874, 0.487], ["B", 0.9693, 0.5199, 0.8948], ["B", 0.1286, 0.8047, 0.7472], ["O", 0.6328, 0.0787, 0.4297], ["O", 0.5533, 0.3249, 0.844], ["O", 0.7037, 0.5932, 0.4949], ["O", 0.1098, 0.916, 0.7324], ["B", 0.0858, 0.1788, 0.8768], ["O", 0.2796, 0.4242, 0.794], ["O", 0.1982, 0.7584, 0.5176], ["O", 0.4124, 0.4568, 0.434], ["O", 0.6372, 0.7149, 0.7041], ["O", 0.5098, 0.2654, 0.5324], ["B", 0.8194, 0.1739, 0.6456], ["B", 0.8541, 0.8579, 0.9512], ["B", 0.7656, 0.8526, 0.8884], ["O", 0.8108, 0.7628, 0.5143], ["O", 0.8101, 0.7124, 0.4496], ["B", 0.1212, 0.6168, 0.8506], ["O", 0.1068, 0.2708, 0.8515], ["O", 0.7256, 0.1152, 0.658], ["O", 0.2883, 0.8894, 0.9656], ["O", 0.2602, 0.6681, 0.649], ["O", 0.154, 0.128, 0.5493], ["O", 0.8267, 0.7986, 0.9187], ["O", 0.11, 0.6287, 0.9836], ["B", 0.769, 0.5725, 0.9115], ["B", 0.4484, 0.3186, 0.93], ["B", 0.3895, 0.5027, 0.7069], ["O", 0.5445, 0.336, 0.4688], ["B", 0.2003, 0.1919, 0.5206], ["O", 0.8632, 0.2462, 0.6773], ["B", 0.3895, 0.8443, 0.6131], ["O", 0.1842, 0.5711, 0.4904], ["B", 0.4594, 0.8856, 0.8114], ["B", 0.6601, 0.5831, 0.5318], ["O", 0.3838, 0.4527, 0.8513], ["B", 0.9038, 0.1537, 0.5759], ["B", 0.4005, 0.51, 0.9537], ["O", 0.4248, 0.6244, 0.9594], ["B", 0.7162, 0.0083, 0.4505], ["O", 0.7191, 0.5222, 0.6574], ["O", 0.9804, 0.3971, 0.6479], ["B", 0.9643, 0.3178, 0.676], ["O", 0.6329, 0.2712, 0.7205], ["O", 0.8646, 0.3625, 0.419], ["O", 0.7872, 0.9535, 0.9611], ["O", 0.5567, 0.8313, 0.7974], ["B", 0.1155, 0.5456, 0.59], ["O", 0.4011, 0.1431, 0.5728], ["O", 0.8143, 0.4339, 0.6049], ["O", 0.8613, 0.5697, 0.8868], ["O", 0.1217, 0.1219, 0.7255], ["Al", 0.666, 0.9889, 0.5355], ["B", 0.1243, 0.1599, 0.9448], ["O", 0.8075, 0.9462, 0.8708], ["B", 0.421, 0.9207, 0.5174], ["O", 0.7902, 0.5137, 0.9483], ["B", 0.6258, 0.8973, 0.7724], ["B", 0.7755, 0.6872, 0.4865], ["O", 0.1028, 0.9247, 0.5409], ["O", 0.6012, 0.6288, 0.4206], ["O", 0.6107, 0.8954, 0.7347]]}, "definitions": "The barrier for holes is the channel's valence edge less the insulator's, and that for electrons is the insulator's conduction edge less the channel's. By our own rule, the glass's valence edge passes over one filled level for every 20 anions, which in oxides usually puts it 0.2 to 0.7 eV under the highest, and with nitrogen can put it further. Its conduction edge passes over up to as many empty levels that are spread over fewer than ten atoms.", "run_times": ["r²SCAN and HSE06 on the channel's crystal in our DFT code (8 atoms): 44 s on 16 vCPUs (Intel Xeon).", "melt, quench and vibrations of the glass with PET-MAD, 6 runs (130 atoms): 1,109 to 1,446 s each on 4 vCPUs (Intel Xeon).", "r²SCAN relaxation of the glass in our DFT code, 6 runs (130 atoms): 233 to 2,054 s each on 16 vCPUs (AMD EPYC, Intel Xeon).", "levels of the glass in our DFT code, once with HSE06 and twice with dielectric-dependent PBE0, 6 runs (130 atoms): 219 to 491 s each on 16 vCPUs (AMD EPYC, Intel Xeon).", "melt and quench of the insulator on the channel with PET-MAD, 10 runs (264 atoms): 1,497 to 3,263 s each on 16 vCPUs (AMD EPYC).", "r²SCAN relaxation of the stack in our DFT code, 10 runs (264 atoms): 320 to 585 s each on 16 vCPUs (AMD EPYC, Intel Xeon)."]}